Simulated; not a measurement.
{"formula": "TiCoIn", "space_group": "Cmcm", "property": "altermagnetism and spin splitting", "method": {"name": "r²SCAN", "program": "dft", "known_error": "Its classing of a given order agreed with a second analysis for all 137 antiferromagnets in our tests, so it is as sure as the calculated order and structure."}, "notes": ["In the calculated order, spins are opposed in all of the Co–Co pairs at 2.52 Å and in none at 3.05 Å. The real crystal's pattern can be another.", "The remaining notes are on the crystal's structure and ground state.", "r²SCAN puts the magnetic metals Cr, Fe and Co too low in energy beside many of their compounds, so one that has been made can seem unstable, most of all where that element is among its competing phases.", "r²SCAN can give a metal moments that are too large, or that the real one lacks, and can choose the wrong order."], "values": {"is_altermagnet": false, "largest_spin_moment_within_a_sphere_μB": 0.88}, "structure": {"cell": {"a": 3.045, "b": 16.75, "c": 3.976}, "sites": [["Ti", "4c", 0, 0.0726, 0.25], ["Co", "4c", 0, 0.4538, 0.25], ["In", "4c", 0, 0.3027, 0.25]], "relaxed_in": "r²SCAN", "starting_structure": "a calculated one from the Alexandria database"}, "ground_state": {"method": "r²SCAN", "program": "dft", "energy_above_hull_meV_per_atom": 140, "magnetic_order": "antiferromagnetic"}, "notes_on_the_results": {"notes": ["It isn't an altermagnet, since an inversion takes one spin's atoms to the other's, which makes the two spins' bands the same at every k-point. None of the orders that were searched is one."]}}